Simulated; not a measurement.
{"formula": "Ca2GaSbO6", "space_group": "P2_1/c", "property": "lattice thermal conductivity", "of": {"temperature_K": 600}, "method": {"name": "the phonons' Boltzmann equation with three-phonon, four-phonon and isotope scattering, and wave-like tunnelling between branches, on forces from r²SCAN", "program": "The DFT code, phono3py 4.13 and FourPhonon 1.3, with our own scripts for the force constants", "known_error": "In our test of r²SCAN near 300 K on 7 crystals with such strongly damped phonons, it was typically a factor of 1.4 from the measured value, and mostly too low."}, "notes": ["The crystal is taken as perfectly ordered, and any mixing of its elements on one kind of site, as in a solid solution, would usually lower the conductivity, and greatly if their masses differ widely.", "The conductivity is a mean over directions, for the perfect lattice as it is at 0 K, whether or not that survives to this temperature.", "The force constants were fitted to the forces in 70 randomly displaced supercells, with Born charges found by perturbation theory with r²SCAN.", "The strongest bonds set the cubic forces' share, which says little of a loosely held atom.", "The carriers' medians are weighted by the heat that each mode carries, and that of the free path needn't be the product of the other two. These medians follow whichever modes still carry the heat, so more scattering can raise them.", "Branches are counted from the lowest at each wavevector.", "The phonons' mesh has 315 wavevectors, and a listed mode's share of the heat is that of all its equivalent wavevectors together. The modes nearest Γ also stand for the longer waves that the mesh misses, so their shares, and those of the lowest frequencies, depend on the mesh.", "Tunnelling between branches is in the conductivity, and is left out of the shares of the heat and of the medians.", "An element's sites are numbered in the order in which the structure lists them.", "Wavevectors q are in the reciprocal axes of the conventional cell.", "The values leave out spin–orbit coupling.", "The remaining notes are on the crystal's structure and ground state.", "The gap in r²SCAN is typically 20 to 30% too narrow, by our tests."], "caution": "Some of these results are doubtful; see the notes after them.", "structure": {"cell": {"a": 5.403, "b": 5.51, "c": 9.382, "beta": 124.98}, "sites": [["Ca", "4e", 0.2378, 0.0476, 0.7492], ["Ga", "2a", 0, 0, 0], ["Sb", "2d", 0.5, 0, 0.5], ["O", "4e", 0.1601, 0.2058, 0.4551], ["O", "4e", 0.2505, 0.7072, 0.454], ["O", "4e", 0.3372, 0.0256, 0.25]], "relaxed_in": "r²SCAN", "starting_structure": "a calculated one from the Alexandria database"}, "values": {"conductivity_W_per_m_K": 3.6, "conductivity_by_axis_W_per_m_K": {"a": 3.5, "b": 3.4, "c": 3.7}, "principal_conductivities_W_per_m_K": [3.4, 3.5, 3.9], "isotopically_pure_conductivity_W_per_m_K": 3.6, "conductivity_in_100_nm_grains_W_per_m_K": 3.1, "conductivity_by_axis_within_one_100_nm_grain_W_per_m_K": {"a": 3.0, "b": 2.9, "c": 3.2}, "frequency_below_which_heat_is_carried_in_100_nm_grains_cm-1": {"50%": 93, "90%": 384}, "percent_of_heat_by_the_lowest_three_branches_in_100_nm_grains": 63, "lattice_thermal_diffusivity_mm2_per_s": 1.1, "isochoric_heat_capacity_MJ_per_m3_K": 3.37, "heat_carriers": {"median_free_path_nm": 13, "median_speed_km_per_s": 3.8, "median_lifetime_ps": 2.9, "percent_of_heat_capacity_that_carries_half_the_heat": 0.66}, "frequency_below_which_heat_is_carried_cm-1": {"50%": 87, "90%": 312}, "percent_of_heat_by_frequency_cm-1": {"0 to 100": 60, "100 to 200": 23, "200 to 300": 6, "300 to 400": 3, "400 to 500": 2, "500 to 600": 4, "over 600": 2}, "percent_of_heat_by_branch": {"1": 18, "2": 25, "3": 26, "4": 4, "5": 3, "6": 1, "7 to 60": 24}, "modes_that_carry_the_most_heat": [{"branch": 3, "at": "q = (1/9, 0, 0)", "equivalent_wavevectors": 2, "frequency_cm-1": 62, "speed_km_per_s": 7.2, "lifetime_ps": 10, "percent_of_heat": 3.9}, {"branch": 3, "at": "q = (1/9, 0, −1/5)", "equivalent_wavevectors": 2, "frequency_cm-1": 58, "speed_km_per_s": 7.2, "lifetime_ps": 9.2, "percent_of_heat": 3.3}, {"branch": 3, "at": "q = (0, 1/7, 1/5)", "equivalent_wavevectors": 4, "frequency_cm-1": 92, "speed_km_per_s": 7.2, "lifetime_ps": 4.6, "percent_of_heat": 3.2}, {"branch": 3, "at": "q = (0, 1/7, 0)", "equivalent_wavevectors": 2, "frequency_cm-1": 62, "speed_km_per_s": 6.9, "lifetime_ps": 6.9, "percent_of_heat": 2.9}, {"branch": 3, "at": "q = (1/9, 1/7, 0)", "equivalent_wavevectors": 4, "frequency_cm-1": 88, "speed_km_per_s": 6.9, "lifetime_ps": 3.7, "percent_of_heat": 2.4}, {"branch": 2, "at": "q = (0, 1/7, 0)", "equivalent_wavevectors": 2, "frequency_cm-1": 40, "speed_km_per_s": 4.5, "lifetime_ps": 13, "percent_of_heat": 2.3}, {"branch": 3, "at": "q = (1/9, 1/7, −1/5)", "equivalent_wavevectors": 4, "frequency_cm-1": 83, "speed_km_per_s": 6.8, "lifetime_ps": 3.4, "percent_of_heat": 2.1}, {"branch": 3, "at": "q = (0, 0, 1/5)", "equivalent_wavevectors": 2, "frequency_cm-1": 63, "speed_km_per_s": 7.1, "lifetime_ps": 5.4, "percent_of_heat": 2.0}], "heat_capacity_weighted_anharmonic_linewidth_percent_of_frequency": 4.6, "cubic_forces_at_classical_thermal_displacements_percent_of_harmonic": 21, "four_phonon_percent_of_heat_carrying_phonons_scattering": 14, "tunnelling_percent_of_conductivity": 24}, "ground_state": {"method": "r²SCAN", "program": "dft", "energy_above_hull_meV_per_atom": 0, "magnetic_order": "none"}, "notes_on_the_results": {"notes": ["The direction of the lowest principal value lies along b.", "The conductivity would be 14% higher without four-phonon scattering, and unchanged in the relaxation-time approximation.", "Our own correction for the longest sound waves, which phono3py's mesh samples poorly, gives 12% of the conductivity.", "The grains' walls are taken to scatter every phonon. The conductivity in grains includes 0.85 W/(m K) of tunnelling, which was calculated again with the walls' scattering added to the modes' widths. The values by axis within one grain include tunnelling.", "Tunnelling isn't calculated again for the mean values without four-phonon scattering and with one isotope of each element, but is held at 0.85 W/(m K).", "By the fitted force constants, the lowest optical mode at Γ is 119 cm⁻¹, with 43% of its kinetic energy on Sb, 25% on O (14% on O1 and 10% on O2) and 23% on Ca; and the lowest mode of the waves that double the cell, at q = (0, 0, 1/2), is 85 cm⁻¹, moving the atoms mostly along a, with 37% of its kinetic energy on Sb, 26% on O (10% on O1), 21% on Ca and 17% on Ga. A mode can be low because its atoms are heavy, so these shares needn't show which atom is held most loosely.", "At 600 K its phonons are strongly damped. Heat then also shifts their frequencies, which is left out, and can change the value by a third or more.", "A separate calculation of its harmonic spectrum, by frozen waves, found no imaginary mode at its own wavevectors."]}, "run_times": {"this_property": ["Drawing of randomly displaced supercells: 2 s on 4 vCPUs (Intel Xeon).", "r²SCAN single point, 68 runs: from 7 s (100 atoms, 4 k-points) to 21 s (100 atoms, 2×2×2 k-mesh) on 16 vCPUs, summing to 14 min.", "r²SCAN single point, 6 runs (60 atoms, 6 k-points): 21 to 23 s each on 4 vCPUs (AMD EPYC), summing to 2.2 min.", "r²SCAN DFPT permittivity and Born charges with their ground state (20 atoms, 36 k-points, further k-points of its own for the field's response): 20 s on 16 vCPUs (AMD EPYC).", "phono3py and FourPhonon, phonon Boltzmann transport with three-phonon scattering and randomly sampled four-phonon processes, after a fit of force constants to given forces (20 atoms, 315 three-phonon q-points): 6.4 min on 16 vCPUs (AMD EPYC).", "Together these used 5.6 vCPU-hours."]}}